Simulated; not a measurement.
{"formula": "Tl3NpCl6", "space_group": "P2_1/c", "property": "refractive index and optical absorption", "method": {"name": "r²SCAN+rVV10 by independent particles, moved to HSE06's gap, without excitons, local fields, phonons or spin–orbit coupling", "program": "dft", "known_error": "We have no test on magnets, and in our tests on 54 other crystals with direct gaps over 1.2 eV, it missed the refractive index measured below the gap by 3% on average."}, "notes": ["In a magnet one shift for all transitions is crude, and those within an ion's own shell, which colour many such crystals, are missing. With Tl and Np, spin–orbit coupling could lower the edge by anything from almost nothing to about 1.2 eV, and no value from this spectrum is corrected for that. If p, d or f levels of Tl and Np form a band edge, spin–orbit coupling mixes them, which can brighten a weak or forbidden transition, though not one that parity forbids, and can shrink the spread between polarisations. r²SCAN+rVV10 misplaces the f levels of Np, so the transitions from or to them are unreliable.", "Spin–orbit coupling, which is left out, splits a partly filled f shell, and may change the gap and this spectrum markedly.", "The onsets share the error of HSE06's gap. We have no test on such magnets, and in our tests on four magnetic dioxides of actinides HSE06 missed the measured gap by 0.3 eV on average.", "Coordinates of k are in the reciprocal axes of the conventional cell.", "The remaining notes are on the crystal's structure and ground state.", "A partly filled 5f shell has several states in r²SCAN, and a calculation can end in one that is up to 0.1 eV per atom above the lowest, with another gap and another ranking of the magnetic orders.", "The ground state's moments on neptunium are the spins alone, without the orbital moments that spin–orbit coupling brings. The real moments on neptunium, and their order, may be quite different, or they may vanish.", "r²SCAN puts the filled 5f levels of neptunium too high and the empty ones too low, so the real gap may be much wider than r²SCAN's, as it was by 1.5 to 2 eV in our tests of three dioxides.", "With spin–orbit coupling a gap in r²SCAN+rVV10 is usually too narrow, so it needn't be nearer the real one than the gap without.", "r²SCAN+rVV10 can choose the wrong magnetic order, or give one to a crystal that really has none."], "caution": "The crystal's structure or ground state is in some doubt; see the notes after the results.", "values": {"refractive_index_at_long_wavelengths": 1.9, "electronic_permittivity": 3.62, "refractive_index_at_589_nm": 1.95, "refractive_index_at_589_nm_by_polarisation": {"at 12° from c": 1.92, "at 18° from a": 1.94, "along b": 1.99}, "birefringence_at_long_wavelengths": 0.055, "birefringence_at_589_nm": 0.064, "abbe_number": 26, "onset_of_direct_absorption_at_1_per_μm_eV": 3.46, "onset_above_band_gap_eV": 0.24, "onset_of_direct_absorption_at_10_per_μm_eV": 4.58, "direct_absorption_at_589_nm_per_μm": 0, "efficiency_of_an_ideal_solar_cell_0.5_μm_thick_by_direct_absorption_percent": 1.3}, "structure": {"cell": {"a": 7.164, "b": 8.356, "c": 12.158, "beta": 120.28}, "sites": [["Tl", "2a", 0, 0, 0], ["Tl", "4e", 0.1998, 0.0915, 0.7451], ["Np", "2d", 0.5, 0, 0.5], ["Cl", "4e", 0.1306, 0.1596, 0.4499], ["Cl", "4e", 0.2803, 0.716, 0.424], ["Cl", "4e", 0.4177, 0.0709, 0.2597]], "relaxed_in": "r²SCAN+rVV10", "starting_structure": "a calculated one from the Alexandria database"}, "ground_state": {"method": "r²SCAN+rVV10", "program": "dft", "energy_above_hull_meV_per_atom": 37, "magnetic_order": "ferromagnetic", "kind_of_order_is_decided_in_this_method": false}, "notes_on_the_results": {"notes": ["Every transition is moved up by 1.46 eV, which makes the least direct gap 3.31 eV, as in HSE06. The band gap in HSE06 is 3.22 eV, and without phonons nothing is absorbed between the two.", "The transition across r²SCAN+rVV10's least direct gap, at a point near k = (0.07, 0.33, −0.07), is forbidden or nearly so: its Kane energy 2|p|²/m is under 0.01 eV. The first transition at that point whose mean Kane energy is 1 eV or more lies 2.92 eV higher.", "Some polarisation reaches 1 per μm at 3.33 eV, and at 4.00 eV all of them do, a spread of 0.67 eV. The first polarisation lies at 8° from a and the last perpendicular to the ab plane, 80° apart. In between, the strongest absorption falls back to 0.31 per μm, at 3.42 eV.", "Up to 10 eV, the mean ε₂, smoothed by 0.1 eV, has peaks of 0.99 at 4.7 eV and 7.2 at 8.1 eV.", "The remaining notes are on the crystal's structure and ground state.", "The magnetic order is undecided, since the lowest states are too close to rank with confidence. The spins lie 7.2 Å or more apart and hardly couple, so they would be paramagnetic at all but the lowest temperatures."]}, "run_times": {"this_property": ["HSE06 single point with band energies, with its SCF unconverged (20 atoms, 12 k-points, bands at 8 k-points, spin-polarised): 91 s on 16 vCPUs (Intel Xeon).", "HSE06 single point with band energies (20 atoms, 12 k-points, bands at 8 k-points, spin-polarised): 36 min on 16 vCPUs (Intel Xeon).", "HSE06 single point with band energies (20 atoms, 12 k-points, bands at 8 k-points, spin-polarised): 9.9 min on 32 vCPUs (Intel Xeon).", "PBEsol+U single point, 3 runs (20 atoms, 4 k-points, spin-polarised): 32 s to 2.4 min each on 4 vCPUs (Intel Xeon), summing to 5.0 min.", "PBEsol+U search for the lowest filling of the orbitals (20 atoms, 4 k-points, spin-polarised, light settings): 6.2 min on 4 vCPUs (Intel Xeon).", "r²SCAN+rVV10 single point with independent-particle optics, 2 runs (20 atoms, 72 k-points, spin-polarised): 7.8 min (1 k-point for the optics, 63 empty bands) and 40 min (133 empty bands, k·p interpolation between the k-points) on 16 vCPUs (Intel Xeon).", "Together these used 29 vCPU-hours."]}}